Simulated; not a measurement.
{"formula": "TiPtCuIn", "space_group": "F-43m", "property": "optical response and colour of a metal", "method": {"name": "r²SCAN", "program": "dft", "known_error": "In our tests on 21 metals, its reflectance near 633 nm missed the measured one by 4 percentage points in the median, but by 19 to 28 in copper, TiN and AuAl₂, and in an earlier test by 38 in VN."}, "notes": ["The spectrum is that of independent particles, without local fields or spin–orbit coupling. The free electrons' damping isn't calculated, but taken as 0.1 eV. The transitions between bands are smeared by 0.1 eV, and their lifetimes, which would smooth peaks and dips, are left out.", "A reflectance is a flat surface's at normal incidence, and the colour is that of its mirror reflection in daylight. They and ε are means over polarisations. The film is free-standing and has that mean ε, and the sunlight is AM1.5G. The sphere is far smaller than the wavelength, and a value for a range is a mean over photon energy. The dip is the lowest clear local minimum from 390 to 750 nm, and its place is only rough.", "r²SCAN puts the filled d bands of Cu too high, so any transitions from them begin too low, in a true metal by some tenths of an eV.", "The lowest plasmon is taken as the first energy at which ε₁ rises through zero with an ε₂ under 2, or under 5 if that zero is sharp. The strongest peak of energy loss can lie far higher. Over 8 eV ε₁ often grazes zero, so the plasmon can be many eV wide, and another zero could have counted. Its energy hasn't been tested against measurement."], "values": {"unscreened_plasma_energy_of_free_electrons_eV": 2.42, "lowest_plasmon_eV": 13.55, "interband_onset_eV": 0.8, "reflectance_percent": {"450 nm": 39, "550 nm": 42, "633 nm": 46, "650 nm": 47}, "permittivity_at_633_nm": {"ε1": 4.3, "ε2": 16}, "dip_in_reflectance": {"wavelength_nm": 460, "reflectance_percent": 39}, "interband_ε2": {"0.5 eV": 0.17, "0.75 eV": 0.29, "1 eV": 29, "1.25 eV": 63, "1.5 eV": 25, "2 eV": 15, "3 eV": 13, "5 eV": 15}, "colour_CIELAB": {"L*": 72, "a*": 0, "b*": 3, "C*": 3}, "sunlight_absorbed_by_an_opaque_piece_percent": 48, "daylight_through_a_10_nm_film_percent": 30, "absorption_of_a_small_sphere_in_water_um2_per_um3": {"400 to 700 nm": 12, "700 to 1350 nm": 4.1}, "mean_interband_ε2_from_800_to_2500_nm": 26}, "structure": {"cell": {"a": 6.324}, "sites": [["Ti", "4a", 0, 0, 0], ["Pt", "4c", 0.25, 0.25, 0.25], ["Cu", "4d", 0.75, 0.75, 0.75], ["In", "4b", 0.5, 0.5, 0.5]], "relaxed_in": "r²SCAN", "starting_structure": "a calculated one from the Open Quantum Materials Database"}, "ground_state": {"method": "r²SCAN", "program": "dft", "energy_above_hull_meV_per_atom": 27, "magnetic_order": "none"}, "notes_on_the_results": {"notes": ["The mean ε₁ first rises through zero at 0.41 eV, but with an ε₂ of 8.4 that is too damped to count as a plasmon. The lowest zero that is sharp, or has little loss, is the plasmon at 13.55 eV.", "Up to 8 eV, the mean ε₂ of the transitions between bands has local peaks of 66 at 1.2 eV, 22 at 3.3 eV and 20 at 4.1 eV. It first reaches 1 at 0.80 eV. A clear window, in which it stays under 1 just above the plasmon, is looked for only where the plasmon lies under 5 eV.", "Between 0.5 and 5 eV, a small sphere of it in water absorbs with its most prominent peak at 2.64 eV, where its cross-section for each volume is 15 μm² per μm³ and ε is 5.4 + 13i. By 5 eV that cross-section has risen further, to 35. The sphere's plasmon needs ε₁ near −3.5 and a small ε₂."]}, "run_times": {"this_property": ["r²SCAN single point with independent-particle optics (4 atoms, 1,024 k-points, 62 bands, k·p interpolation between the k-points): 22 s on 4 vCPUs (AMD EPYC)."]}}